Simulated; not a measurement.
{"formula": "MgTi8S16", "space_group": "P-3m1", "property": "electric field gradients and quadrupole couplings", "method": {"name": "r²SCAN+rVV10", "program": "dft", "known_error": "In our tests on 74 crystals, 83 quadrupole couplings of various elements lay typically 10% from the measured ones, and within 25% four times in five, though small ones can be far off."}, "notes": ["The gradients are for atoms at rest. Vzz is the tensor's principal value of largest size. A coupling is the size of eQVzz/h, for the isotope's tabulated quadrupole moment Q (Stone, IAEA, INDC(NDS)-0833, 2021). A site's number counts its element's sites in the structure's order."], "caution": "Some of these results are doubtful; see the notes after them.", "structure": {"cell": {"a": 6.816, "c": 11.847}, "sites": [["Mg", "1a", 0, 0, 0], ["Ti", "2c", 0, 0, 0.2669], ["Ti", "6i", 0.4974, 0.5026, 0.2578], ["S", "2d", "1/3", "2/3", 0.1359], ["S", "2d", "1/3", "2/3", 0.6272], ["S", "6i", 0.166, 0.834, 0.863], ["S", "6i", 0.168, 0.832, 0.3785]], "relaxed_in": "r²SCAN+rVV10", "starting_structure": "a guess, made by putting other elements into another crystal's structure, and relaxing or resizing it with learned potentials"}, "values": {"sites": {"Mg": {"Vzz_1e21_V_per_m2": -0.62, "asymmetry": 0.0, "isotope": "25Mg", "quadrupole_coupling_size_MHz": 3.0, "highest_NQR_line_MHz": 0.899}, "Ti1": {"Vzz_1e21_V_per_m2": -1.83, "asymmetry": 0.0, "Vzz_axis": "along c", "isotope": "49Ti", "quadrupole_coupling_size_MHz": 11.0, "highest_NQR_line_MHz": 2.35}, "Ti2": {"Vzz_1e21_V_per_m2": -2.28, "asymmetry": 0.2, "Vzz_axis": "at 39° to its shortest bond (to S)", "isotope": "49Ti", "quadrupole_coupling_size_MHz": 13.6, "highest_NQR_line_MHz": 2.9}, "S1": {"Vzz_1e21_V_per_m2": -1.76, "asymmetry": 0.0, "isotope": "33S", "quadrupole_coupling_size_MHz": 2.95, "highest_NQR_line_MHz": 1.47}, "S2": {"Vzz_1e21_V_per_m2": -0.52, "asymmetry": 0.0, "isotope": "33S", "quadrupole_coupling_size_MHz": 0.878, "highest_NQR_line_MHz": 0.439}, "S3": {"Vzz_1e21_V_per_m2": 1.53, "asymmetry": 0.47, "isotope": "33S", "quadrupole_coupling_size_MHz": 2.57, "highest_NQR_line_MHz": 1.33}, "S4": {"Vzz_1e21_V_per_m2": -0.74, "asymmetry": 0.32, "isotope": "33S", "quadrupole_coupling_size_MHz": 1.24, "highest_NQR_line_MHz": 0.631}}}, "ground_state": {"method": "r²SCAN+rVV10", "program": "dft", "energy_above_hull_meV_per_atom": 0, "magnetic_order": "none"}, "notes_on_the_results": {"notes": ["At Mg, S1, S2, S3 and S4, a coarser mesh of k-points may change the gradient by up to a quarter, or by 0.04 × 10²¹ V/m² where it is small.", "The remaining notes are on the crystal's structure and ground state.", "Learned potentials relaxed some other structures of this formula and put them higher, and DFT didn't calculate them, so one may still be lower."]}, "run_times": {"this_property": ["r²SCAN+rVV10 single point with electric field gradients, 2 runs (25 atoms): 13 s (144 k-points) and 17 s (243 k-points) on 16 vCPUs (AMD EPYC)."]}}